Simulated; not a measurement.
{"formula": "Cu2SiTe3", "space_group": "Cc", "property": "effective masses", "method": {"name": "r²SCAN+rVV10 without spin–orbit coupling or phonons, as the bare bands' conductivity masses, averaged over each edge's carriers at 300 K", "program": "The DFT code and BoltzTraP2 26.3.1", "known_error": "In our tests against HSE06 with spin–orbit coupling, r²SCAN's mean masses were 8% off for the electrons of 12 semiconductors and 13% off for the holes of nine, which were mostly too light."}, "notes": ["A carrier's mass is the harmonic mean over directions.", "The distance to the next band is the least at one k-point, among the states within 0.1 eV of the edge.", "Spin–orbit coupling on its heavy atoms can change the masses markedly.", "Coordinates of k are in the reciprocal axes of the conventional cell.", "The remaining notes are on the crystal's structure and ground state.", "The ground state's two gaps alone don't show whether spin–orbit coupling has inverted the bands.", "r²SCAN+rVV10 puts Cu's and Ag's filled d levels too high, so such a compound's gap is typically 0.6 to 1.1 eV too narrow, and can close.", "With spin–orbit coupling a gap in r²SCAN+rVV10 is usually too narrow, unless the bands are inverted, so it needn't be nearer the real one than the gap without."], "caution": "The crystal's structure or ground state is in some doubt; see the notes after the results.", "structure": {"cell": {"a": 7.191, "b": 12.532, "c": 7.208, "beta": 108.97}, "sites": [["Cu", "4a", 0, 0.0851, 0], ["Cu", "4a", 0.0127, 0.2534, 0.5045], ["Si", "4a", 0.0219, 0.415, 0.0201], ["Te", "4a", 0.3799, 0.084, 0.1345], ["Te", "4a", 0.3858, 0.2481, 0.6329], ["Te", "4a", 0.391, 0.4151, 0.1265]], "relaxed_in": "r²SCAN+rVV10", "starting_structure": "a calculated one from the Materials Project"}, "values": {"electron_mass_mₑ": 0.34, "electron_masses_by_direction_mₑ": {"at 2° from [101]": 0.22, "at 2° from [10−1]": 0.4, "along b": 0.56}, "electron_density_of_states_mass_mₑ": 0.55, "effective_density_of_conduction_states_at_300_K_per_cm3": 1e+19, "conduction_bottom_at": "near k = (0.34, 1, −0.36)", "distance_to_the_next_conduction_band_eV": 0.18, "hole_mass_mₑ": 0.29, "hole_masses_by_direction_mₑ": {"at 3° from the normal to the ab plane": 0.11, "along b": 0.98, "at 3° from a": 1.5}, "hole_density_of_states_mass_mₑ": 0.74, "effective_density_of_valence_states_at_300_K_per_cm3": 1.6e+19, "valence_top_at": "Γ", "distance_to_the_next_valence_band_eV": 0.06}, "ground_state": {"method": "r²SCAN+rVV10", "program": "dft", "energy_above_hull_meV_per_atom": 21, "magnetic_order": "none"}, "notes_on_the_results": {"notes": ["The remaining notes are on the crystal's structure and ground state.", "Only estimates put some other structures of this formula higher, so one may still be lower. They rest on stored DFT results in the DFT code's r²SCAN, shifted by a fit to the scale of the DFT code's r²SCAN+rVV10. Only the shift depends on structures that a learned potential relaxed."]}, "run_times": {"this_property": ["r²SCAN+rVV10 single point with band energies, 6 runs (12 atoms, 80 k-points): from 17 s (bands at 63 k-points) to 47 s (bands at 320 k-points) on 16 vCPUs (AMD EPYC), summing to 3.6 min.", "BoltzTraP2, band interpolation and Boltzmann transport (12 atoms, 5 bands, 703 irreducible k-points): 30 s on 4 vCPUs (AMD EPYC).", "Together these used 60 vCPU-minutes."]}}